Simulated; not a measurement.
{"formula": "MgHgNpI6", "space_group": "P312", "property": "magnetic ground state among collinear orders", "method": {"name": "r²SCAN+rVV10", "program": "dft", "known_error": "On compounds of Ce, Yb and the actinides in our tests, it told rightly whether a magnet has a net moment or is an antiferromagnet in 29 of 41, and gave moments to 30 of 43 that have no magnetic order."}, "notes": ["The moments are spins alone, and a site's is that within a sphere whose radius is about 0.4 of its atom's shortest bond.", "The values with spin–orbit coupling rest on a further run, with no atom moved and the spins started along c. All the others leave it out. A small change in an actinide's spin doesn't show that the coupling matters little.", "A partly filled 5f shell has several states in r²SCAN, and a calculation can end in one that is up to 0.1 eV per atom above the lowest, with another gap and another ranking of the magnetic orders.", "The moments on neptunium are the spins alone, without the orbital moment, which opposes the spin and is usually as large or larger. The real moments on neptunium, and their order, may be quite different, or they may vanish.", "r²SCAN puts the filled 5f levels of neptunium too high and the empty ones too low, so the real gap may be much wider than r²SCAN's, as it was by 1.5 to 2 eV in our tests of three dioxides."], "caution": "Some of these results are doubtful; see the notes after them.", "structure": {"cell": {"a": 7.435, "c": 8.32}, "sites": [["Mg", "1a", 0, 0, 0], ["Hg", "1d", "1/3", "2/3", 0.5], ["Np", "1e", "2/3", "1/3", 0], ["I", "6l", 0.3252, 0.0139, 0.2076]], "relaxed_in": "r²SCAN+rVV10", "starting_structure": "a calculated one from the Alexandria database"}, "values": {"magnetic_order": "antiferromagnetic", "kind_of_order_is_decided_in_this_method": true, "net_moment_μB_per_formula_unit": 0.0, "site_moments_μB": {"Np": [3.24, -3.24], "I": [0.04, -0.04]}, "with_spin_orbit": {"sizes_of_spin_moments_μB": {"Np": 3.06}}, "without_it_on_the_same_k_points": {"sizes_of_spin_moments_μB": {"Np": 3.24}}, "list_of_orders": [{"order": "the ground state's order (spins opposed in none of the Np–Np pairs at 7.43 Å and all at 8.32 Å)", "energy_meV_per_magnetic_atom": -3.1}, {"order": "spins opposed in 2/3 of the Np–Np pairs at 7.43 Å and none at 8.32 Å", "energy_meV_per_magnetic_atom": -1.0}, {"order": "spins opposed in 2/3 of the Np–Np pairs at 7.43 Å and all at 8.32 Å", "energy_meV_per_magnetic_atom": -1.0}, {"order": "parallel spins", "energy_meV_per_magnetic_atom": 0}]}, "ground_state": {"method": "r²SCAN+rVV10", "program": "dft", "energy_above_hull_meV_per_atom": 143}, "notes_on_the_results": {"notes": ["By their coarse meshes of k-points, the list's energies can be several meV off.", "The crystal's strongest bonds, judged by their lengths, formed layers before its relaxation, and now form a three-dimensional network.", "Spins are parallel out to 7.43 Å, and opposed in all of the Np–Np pairs at 8.32 Å and in all at 11.16 Å. The spins form alternating (001) layers, 8.3 Å apart. With its spins parallel, the net moment is 3.00 μB per formula unit, which counts the spin outside the spheres too.", "This is the lowest state found from eight collinear starts. The list's distances and energies, per Np, are from rougher runs with fewer k-points, on the structure relaxed from parallel spins. With the full k-points, and relaxed only where that promised a gain, this state lies 3.1 meV per Np below parallel spins. Relaxing this order promised next to no gain, so its structure is the one to which the parallel start relaxed.", "The ground state's band edges weren't searched for again with spin–orbit coupling, so its gap with that may be too wide."]}}